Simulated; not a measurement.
{"formula": "PrRh3B", "space_group": "Pm-3m", "property": "surface energy and work function", "of": {"face": "(1 1 0)", "termination": "half a plane of Rh, with PrRhB at 1.50 Å beneath it as cut"}, "method": {"name": "r²SCAN on a slab", "program": "our DFT code", "known_error": "In our r²SCAN tests, work functions were 0.2 eV too low on average and up to 0.7 (37 faces of 16 crystals), and five elements' mean surface energies within 21% of measurement; compounds' are untested."}, "notes": ["The surface stress is rough: in our test on one face of a metal, it went from 0.8 to 1.9 N/m with the mesh and the thickness.", "The cut leaves half of one plane on each side, and a face that ends in a whole plane can have very different values.", "The cut breaks 23.5 Pr–Rh (3.00 Å), 23.5 Rh–Rh (3.00 Å) and 7.8 Rh–B (2.12 Å) bonds per nm², for the two new faces together.", "The slab is bare and stoichiometric. A learned potential (PET-OMat) chose its cut and starting positions, from which r²SCAN relaxed it. A reconstruction may have been missed, and no other thickness was tried.", "The remaining notes are on the crystal's structure and ground state.", "Pr is calculated as trivalent, with its 4f electrons held in the core, so their moment and levels are left out. Its PAW file is pslibrary's, regenerated with an added f projector that was set by agreement with VASP."], "caution": "Some of these results are doubtful; see the notes after them.", "structure": {"cell": {"a": 4.246}, "sites": [["Pr", "1a", 0, 0, 0], ["Rh", "3c", 0, 0.5, 0.5], ["B", "1b", 0.5, 0.5, 0.5]], "relaxed_in": "r²SCAN", "starting_structure": "a measured one from the Crystallography Open Database", "slab": {"atoms": 40, "thickness_A": 12.0, "surface_cell": {"a": 6.01, "b": 8.49, "gamma": 90.0}}}, "values": {"surface_energy_J_per_m2": 1.98, "work_function_eV": 3.73, "tensile_surface_stress_averaged_over_directions_N_per_m": 1.8, "outer_atoms_move_out_from_slab_middle_A": {"Rh": -0.25}}, "ground_state": {"method": "r²SCAN", "program": "our DFT code", "energy_above_hull_meV_per_atom": 0, "magnetic_order_without_4f_moments": "ferromagnetic", "kind_of_order_is_decided_in_this_method": false}, "notes_on_the_results": {"notes": ["The slab loses the crystal's weak moments, of up to 0.22 μB, so its energy is counted from the crystal without them. A run can lose moments even where they would lower its energy, so a slab with moments may be lower.", "Another cut of this face gives 2.06 J/m², as the mean of its two sides.", "The remaining notes are on the crystal's structure and ground state.", "The magnetic order is undecided, since the lowest states are too close to rank with confidence. DFT often gives a metal weak moments, outside its 4f shells, that the real one lacks, so this one's may not be real. In the real crystal, ordered 4f spins can induce such weak moments, and set their order."]}, "run_times": {"this_property": ["The learned potential PET-OMat, first guess at the structure, which DFT may not use (5 atoms): 7 s on 4 vCPUs (AMD EPYC).", "The learned potential PET-OMat, screening and relaxations of candidate slabs, 3 runs (at most 96 atoms): from 24 s (1 face) to 92 s (7 faces) on 16 vCPUs, summing to 2.4 min.", "Our DFT code, r²SCAN relaxation in a fixed cell, 3 runs (spin-polarised, cell with vacuum, 5 steps): from 29 s (25 atoms, 36 k-points) to 2.5 min (40 atoms, 30 k-points) on 16 vCPUs (AMD EPYC), summing to 4.7 min.", "Our DFT code, r²SCAN relaxation in a fixed cell (50 atoms, 24 k-points, spin-polarised, cell with vacuum, 5 steps): 8 s on one H100 GPU.", "Our DFT code, r²SCAN single point, 6 runs: from 23 s (10 atoms, 1,386 k-points) to 2.1 min (50 atoms, 54 k-points, spin-polarised, cell with vacuum) on 16 vCPUs, summing to 5.2 min.", "Our DFT code, r²SCAN single point, 2 runs (5 atoms, spin-polarised): 24 s (2,704 k-points) and 32 s (2,187 k-points) on 4 vCPUs (Intel Xeon).", "Our DFT code, r²SCAN relaxation in a fixed cell, 2 runs (spin-polarised, cell with vacuum): 40 s (15 atoms, 81 k-points, 5 steps) and 72 s (20 atoms, 54 k-points, 6 steps) on 16 vCPUs (Intel Xeon).", "Our DFT code, r²SCAN single point, 2 runs (spin-polarised, cell with vacuum): 27 s (15 atoms, 169 k-points) and 65 s (20 atoms, 117 k-points) on 16 vCPUs (Intel Xeon).", "Our DFT code, r²SCAN single point (5 atoms, 2,574 k-points, spin-polarised): 1.9 min on 4 vCPUs (Intel Xeon).", "Together these used 4.4 vCPU-hours and 8 s of an H100.", "These runs were for 5 cuts of its faces together."]}}